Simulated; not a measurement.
{"formula": "Mn4N", "space_group": "Pm-3m", "property": "phonon-limited electrical resistivity", "method": {"name": "An attempt at harmonic phonons and their coupling to each spin's electrons by linear response in PBEsol, without spin–orbit coupling, and then at the Boltzmann equation with the spins held as they came out, whose result our own script scales to the converged plasma energies", "program": "dft"}, "notes": ["Magnons and disorder of the spins are left out. They add to the resistivity and mix the two spins' currents, the more so the nearer the ordering temperature is, which isn't calculated here.", "These numbers are for spins that are held in order, which can itself make directions differ. If the real crystal orders only below 300 K, or not at all, then at 300 K its current isn't polarised, and any disordered moments may scatter more than the phonons do.", "It's in PBEsol since the DFT code's linear response in r²SCAN doesn't take magnets.", "The remaining notes are on the crystal's structure and ground state.", "r²SCAN can give a metal moments that are too large, or that the real one lacks, and can choose the wrong order.", "r²SCAN's large moments on Mn made several metals' volumes over 5% too large in our tests."], "caution": "Some of these results are doubtful; see the notes after them.", "values": {"resistivity_300K_microohm_cm": null}, "structure": {"cell": {"a": 3.973}, "sites": [["Mn", "1a", 0, 0, 0], ["Mn", "3c", 0, 0.5, 0.5], ["N", "1b", 0.5, 0.5, 0.5]], "relaxed_in": "r²SCAN", "starting_structure": "a calculated one from the Materials Project"}, "measured": ["The measured Curie temperature is 750 K (quoted by Nomoto et al., arXiv:2404.02437, 2024)."], "ground_state": {"method": "r²SCAN", "program": "dft", "energy_above_hull_meV_per_atom": 0, "magnetic_order": "ferrimagnetic"}, "notes_on_the_results": {"notes": ["No value is given. PBEsol loses or turns 64% of its moments, so the response would be of another state than the ground state's. Either state may be the real one.", "The run's numbers follow all the same. They may be far off.", "The DFT code relaxed the crystal again in PBEsol, starting from the ground state's magnetic order, where its volume is 20.2% smaller. The moments within its atoms' spheres are 67% smaller than the ground state's, and its net moment is 1.59 μB per formula unit, against the ground state's 5.80. Linear response gave its harmonic phonons and their coupling to each spin's electrons, on a mesh that stands for a supercell 13 Å wide.", "With the spins held as they came out, the Boltzmann equation gives a perfect crystal 52.6 μΩ cm from phonons at 300 K. The mean free path, weighted by the current, is 2.32 nm. That is so short that a real crystal's resistivity would begin to saturate.", "Carriers, in PBEsol: those of one spin have a plasma energy of 3.50 eV and 0.90 states per eV per atom, with λ = 1.41 and λ_tr = 1.46. Those of the other have a plasma energy of 2.34 eV and 0.19 states per eV per atom, with λ = 0.39 and λ_tr = 0.50. λ_tr counts each collision by how much it turns the current.", "By Ziman's formula, each spin's conductivity goes as its plasma energy squared over λ_tr. If only phonons scatter, and no collision flips a spin, the current's spin polarisation is then 13% in size, and has no sign, since neither spin is clearly the majority.", "By Drude's formula, the resistivity is scaled from the plasma energies on the Fermi surface's mesh to the converged ones. On half as many points along each axis of that mesh, it differs by 1%. For a spin that carries much of the current, the density of states on the mesh for the Fermi surface is 3% above the converged one, so λ is probably about as much too high. The phonons' own mesh wasn't refined.", "The remaining notes are on the crystal's structure and ground state.", "Learned potentials relaxed some other structures of this formula and put them higher, and DFT didn't calculate them, so one may still be lower."], "on_the_method": {"known_error": "It leaves out magnons and disorder of the spins, and in our tests it gave 0.24 to 0.79 times the measured resistivities of seven magnets that are ordered at 300 K, and Fe's current a polarisation of 21%, against 77% measured in a film (arXiv:2412.20531). Those runs had passed the checks that this one failed."}}, "run_times": {"this_property": ["PBEsol single point, 2 runs (5 atoms, spin-polarised): 5 s (128 k-points) and 6 s (2,048 k-points) on 4 vCPUs (AMD EPYC).", "PBEsol relaxation, 2 runs (5 atoms, 686 k-points, spin-polarised): 4 s (2 steps) and 7 s (8 steps) on 4 vCPUs (AMD EPYC).", "PBEsol DFPT electron–phonon coupling with its ground state and Boltzmann resistivity (5 atoms, 864 k-points, 32-point q-mesh, 16,384-point fine k- and q-mesh, spin-polarised): 14 min on 16 vCPUs (AMD EPYC).", "Together these used 3.7 vCPU-hours."]}}